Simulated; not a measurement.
{"formula": "Ce3PuO8", "space_group": "Cmmm", "property": "effective masses", "method": {"name": "r²SCAN without spin–orbit coupling or phonons, as the bare bands' conductivity masses, averaged over each edge's carriers at 300 K", "program": "The DFT code and BoltzTraP2 26.3.1"}, "notes": ["A carrier's mass is the harmonic mean over directions.", "The distance to the next band is the least at one k-point, among the states within 0.1 eV of the edge.", "A density-of-states mass is that of one band with both spins which would hold as many carriers.", "The moments are held in their order, which a real crystal may have lost at 300 K. Another order, even of nearly the same energy, can halve or double a heavy mass.", "Values are capped at 50 mₑ. A heavier mass is only rough, and the interpolation's noise can make it far too light.", "In reality an actinide's 5f bands are much changed by spin–orbit coupling and by correlation, which are left out, so the figures for any edge that is made of them are only a rough guide.", "Coordinates of k are in the reciprocal axes of the conventional cell.", "The remaining notes are on the crystal's structure and ground state.", "A partly filled 5f shell has several states in r²SCAN, and a calculation can end in one that is up to 0.1 eV per atom above the lowest, with another gap and another ranking of the magnetic orders.", "r²SCAN puts the filled 5f levels of plutonium too high and the empty ones too low, so the real gap may be much wider than r²SCAN's, as it was by 1.5 to 2 eV in our tests of three dioxides.", "With spin–orbit coupling a gap in r²SCAN is usually too narrow, so it needn't be nearer the real one than the gap without.", "r²SCAN can choose the wrong magnetic order, or give one to a crystal that really has none."], "caution": "Some of these results are doubtful; see the notes after them.", "structure": {"cell": {"a": 7.667, "b": 10.878, "c": 3.835}, "sites": [["Ce", "2a", 0, 0, 0], ["Ce", "4f", 0.25, 0.25, 0.5], ["Pu", "2b", 0.5, 0, 0], ["O", "4j", 0, 0.1249, 0.5], ["O", "4j", 0, 0.375, 0.5], ["O", "8p", 0.2473, 0.376, 0]], "relaxed_in": "r²SCAN", "starting_structure": "a calculated one, made by putting other elements into a structure from the Materials Project or the Crystallography Open Database and relaxing it with the learned potential PET-OMat"}, "values": {"electron_mass_mₑ": 7.2, "electron_masses_by_direction_mₑ": {"along c": 5.4, "along a": 7.3, "along b": 11}, "electron_density_of_states_mass_mₑ": 6.1, "effective_density_of_conduction_states_at_300_K_per_cm3": 3.8e+20, "conduction_bottom_at": "zone-boundary point k = (0, 1, 0.5)", "distance_to_the_next_conduction_band_of_its_spin_eV": 0.01, "distance_to_the_conduction_bottom_of_the_other_spin_eV": 0.13, "hole_mass_mₑ": 8.1, "hole_masses_by_direction_mₑ": {"along c": 2.9, "along b": "over 50", "along a": "over 50"}, "hole_density_of_states_mass_mₑ": 6.8, "effective_density_of_valence_states_at_300_K_per_cm3": 4.4e+20, "valence_top_at": "zone-boundary point k = (0, 1, 0)", "distance_to_the_next_valence_band_of_its_spin_eV": 0.18, "distance_to_the_valence_top_of_the_other_spin_eV": 1.21}, "ground_state": {"method": "r²SCAN", "program": "dft", "energy_above_hull_meV_per_atom": 4, "magnetic_order": "ferromagnetic"}, "notes_on_the_results": {"notes": ["Holes, whose edge lies at the zone-boundary point k = (0, 1, 0): 2.87 mₑ along c, 51 along b and 360 along a, with a harmonic mean of 8.10. Their density-of-states mass, that of one band with both spins which would hold as many carriers as all their valleys do, is 6.78 mₑ. At the edge's own wavevector, the next band of its spin lies 0.39 eV lower. Among the states within 0.1 eV of the edge, that vertical distance falls to about 0.18 eV. The other spin's edge lies about 1.21 eV lower.", "The gap of these bands, 0.96 eV, is well under HSE06's, 2.64, so their edges may be other states than the real ones, or have other shapes.", "The conduction band may be cerium's 4f, which r²SCAN misplaces.", "The remaining notes are on the crystal's structure and ground state.", "The ground state's moments on plutonium are the spins alone, without the orbital moments that spin–orbit coupling brings. The real moments on plutonium, and their order, may be quite different, or they may vanish."], "on_the_method": {"known_error": "We have no test on magnets or on bands as narrow as its electrons' and holes', whose masses depend strongly on the functional, and whose real carriers often hop as small polarons."}}, "run_times": {"this_property": ["r²SCAN single point with band energies, 5 runs (12 atoms, 320 k-points, spin-polarised): from 33 s to 97 s (both of those: bands at 320 k-points) on 16 vCPUs, summing to 5.7 min.", "BoltzTraP2, band interpolation and Boltzmann transport (12 atoms, 28 bands, 434 irreducible k-points): 13 s on 4 vCPUs (AMD EPYC).", "Together these used 91 vCPU-minutes."]}}